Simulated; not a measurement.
{"formula": "KYI4", "space_group": "C2/m", "property": "orbital make-up of the electronic states", "method": {"name": "r²SCAN+rVV10, with Löwdin's projections of the states", "program": "our DFT code", "known_error": "In our tests on 61 crystals, our DFT code and VASP agreed within 0.05 eV on a centre and 1 point on a share nine times in ten, but another choice of orbitals often changes a share by 10 to 60% of itself, and typically moves a centre by 0.1 eV, or by 0.3 for an early metal's d and 0.7 for a metal's p."}, "notes": ["Our DFT code projects the states on free atoms' orbitals, made orthogonal by Löwdin's method, and our own script averages over energy, so counts and shares are approximate.", "A shell's centre is the mean energy of the middle 80% of its filled states, over all its element's atoms, and its marks are the means around their 10% and 90% points. Its count includes its share of the bonds, so a formally empty shell has one too.", "Energies are from the valence-band top, and states are counted down to −17 eV. A shell may have gaps between its marks, so its centre is a mean and needn't be a level. Weight in a distant band can pull a mark far out, and the centre too.", "The shares of the highest filled and the lowest empty state are means over any states that are degenerate with them. Those within 0.3 eV can differ, since a flatter band nearby can outweigh that state.", "The rest of the states lies in shells that aren't named, such as most elements' outer s, or in no orbital, as between the atoms. Most metals' empty p shells aren't projected on, so their neighbours' counts and shares take in part of that weight.", "The d shell of Y is wide enough to take in part of the neighbours' states, so its weight in the filled states can be too high.", "These states are calculated without spin–orbit coupling, which would split I 5p.", "The remaining notes are on the crystal's structure and ground state.", "The gap of a halide in r²SCAN+rVV10 is typically 25 to 35% too narrow, by our tests.", "With spin–orbit coupling a gap in r²SCAN+rVV10 is usually too narrow, so it needn't be nearer the real one than the gap without."], "values": {"filled_shells": {"K 3p": {"electrons_per_atom": 6.0, "centre_eV": -12.76, "lower_mark_eV": -12.8, "upper_mark_eV": -12.6}, "Y 4d": {"electrons_per_atom": 1.7, "centre_eV": null, "lower_mark_eV": null, "upper_mark_eV": -1.0}, "I 5p": {"electrons_per_atom": 5.4, "centre_eV": -1.39, "lower_mark_eV": -2.6, "upper_mark_eV": -0.4}}, "shares_within_0.3_eV_of_the_valence_band_top_percent": {"I 5p": 98, "Y 4d": 1, "the rest": 1}, "shares_within_0.3_eV_of_the_conduction_band_bottom_percent": {"Y 4d": 85, "I 5p": 6, "the rest": 9}, "shares_of_the_highest_filled_state_percent": {"I 5p": 99, "the rest": 1}, "shares_of_the_lowest_empty_state_percent": {"Y 4d": 86, "I 5p": 4, "the rest": 10}}, "structure": {"cell": {"a": 13.984, "b": 4.48, "c": 8.582, "beta": 103.4}, "sites": [["K", "2a", 0, 0, 0], ["Y", "2d", 0, 0.5, 0.5], ["I", "4i", 0.1257, 0, 0.4033], ["I", "4i", 0.3674, 0, 0.1731]], "relaxed_in": "r²SCAN+rVV10", "starting_structure": "a calculated one from the Alexandria database"}, "ground_state": {"method": "r²SCAN+rVV10", "program": "our DFT code", "energy_above_hull_meV_per_atom": 40, "magnetic_order": "none"}, "notes_on_the_results": {"notes": ["Part of Y 4d lies far down, among the s bands, which pull its lower mark down to −9.8 eV, and can pull its centre too, which comes out at −2.51 eV, so neither is given as a value.", "The highest energy at which K 3p holds most of the states is −12.66 eV, and the next band begins 0.40 eV above that."]}, "run_times": {"this_property": ["Our DFT code, r²SCAN+rVV10 single point with density of states (6 atoms, 108 k-points, 1,183-point k-mesh for the density of states): 47 s on 16 vCPUs (Intel Xeon)."]}}